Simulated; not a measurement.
{"formula": "CuScSnS3", "space_group": "Cmc2_1", "property": "refractive index and optical absorption", "method": {"name": "r²SCAN by independent particles, moved to HSE06's gap, without excitons, local fields, phonons or spin–orbit coupling", "program": "dft", "known_error": "In our tests on 54 crystals with direct gaps over 1.2 eV, it missed the refractive index measured below the gap by 3% on average, while Abbe numbers were about a quarter too high, and absorption near the edge was often only half the measured."}, "notes": ["The onsets share the error of HSE06's gap. In our tests on 80 compounds of Cu or Ag, HSE06 missed the measured gap by 0.35 eV on average, and was usually too narrow.", "Coordinates of k are in the reciprocal axes of the conventional cell.", "The remaining notes are on the crystal's structure and ground state.", "r²SCAN puts Cu's and Ag's filled d levels too high, so such a compound's gap is typically 0.6 to 1.1 eV too narrow, and can close."], "structure": {"cell": {"a": 3.803, "b": 13.062, "c": 9.856}, "sites": [["Cu", "4a", 0, 0.0407, 0], ["Sc", "4a", 0, 0.496, 0.2575], ["Sn", "4a", 0, 0.2287, 0.4345], ["S", "4a", 0, 0.1232, 0.2066], ["S", "4a", 0, 0.1411, 0.812], ["S", "4a", 0, 0.4361, 0.0056]], "relaxed_in": "r²SCAN", "starting_structure": "a calculated one, made by putting other elements into a structure from the Materials Project or the Crystallography Open Database and relaxing it with the learned potential PET-OMat"}, "values": {"refractive_index_at_long_wavelengths": 3.02, "electronic_permittivity": 9.14, "refractive_index_at_589_nm": 3.49, "refractive_index_at_589_nm_by_polarisation": {"along a": 3.48, "along b": 3.46, "along c": 3.52}, "birefringence_at_long_wavelengths": 0.028, "birefringence_at_589_nm": 0.069, "abbe_number": null, "onset_of_direct_absorption_at_1_per_μm_eV": 2.18, "onset_above_band_gap_eV": 0.22, "onset_of_direct_absorption_at_10_per_μm_eV": 2.81, "direct_absorption_at_589_nm_per_μm": 0, "efficiency_of_an_ideal_solar_cell_0.5_μm_thick_by_direct_absorption_percent": 15.9}, "ground_state": {"method": "r²SCAN", "program": "dft", "energy_above_hull_meV_per_atom": 31, "magnetic_order": "none"}, "notes_on_the_results": {"notes": ["Every transition is moved up by 0.67 eV, which makes the least direct gap 2.13 eV, as in HSE06. The band gap in HSE06 is 1.96 eV, and without phonons nothing is absorbed between the two.", "The transition across r²SCAN's least direct gap, at a point near k = (0, 0.44, 0), is weak: its Kane energy 2|p|²/m is 0.13 eV, as a mean over polarisations (0.00 along a, 0.07 along b and 0.31 along c). The first transition at that point whose mean Kane energy is 1 eV or more lies 1.35 eV higher.", "Some polarisation reaches 1 per μm at 2.15 eV, and at 2.44 eV all of them do, a spread of 0.29 eV. By axis, it is first reached at 2.28 eV along a, 2.44 eV along b and 2.15 eV along c.", "Up to 9 eV, the mean ε₂, smoothed by 0.1 eV, has a peak of 16 at 3.6 eV.", "The mean index rises by 0.4339 from 656 to 486 nm, for an Abbe number of 5.7, which doesn't count, since the crystal absorbs at or near those wavelengths.", "Sunlight (AM1.5G) offers 15.4 mA/cm² above the band gap of 1.96 eV, of which a film 500 nm thick on a mirror, with no reflection at its front, absorbs 10.4 by direct transitions. With only the radiative loss of a perfect absorber with that gap, a film's efficiency would be 15.9%."]}, "run_times": {"this_property": ["HSE06 single point with band energies (12 atoms, 81 k-points, bands at 8 k-points): 34 s on 16 vCPUs (AMD EPYC).", "r²SCAN single point with independent-particle optics (12 atoms, 80 k-points, 40-point k-mesh for the optics, 120 bands, k·p interpolation between the k-points): 53 s on 4 vCPUs (AMD EPYC).", "r²SCAN single point with independent-particle optics (12 atoms, 80 k-points, 1 k-point for the optics, 28 empty bands): 24 s on 4 vCPUs (AMD EPYC).", "Together these used 14 vCPU-minutes."]}}